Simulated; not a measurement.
{"material": "amorphous SiO₂/largely crystalline HfO₂ with an oxide layer of 75% C and 25% La", "family": "dipole layers between amorphous silica and largely crystalline hafnia", "design": {"dopant": "La", "codopant": "C", "share": 75}, "added_cations_1e14_per_cm2": {"C": 5.44, "La": 1.81}, "method": "Learned potentials made this structure. NEP89 quenched the two films, and PET-MAD relaxed them, and then, with every mass set to 25 u, melted the middle of the stack at 5000 K, held it at 3200 K for 4.5 ps, cooled it to 1400 K in 9 ps and then to 100 K, and relaxed it. r²SCAN at 500 eV (PAW, Γ point, dipole correction) then relaxed it for up to 12 steps, towards 0.12 eV/Å. Atoms tagged 0 stayed where the potentials put them, and those tagged 2 moved as one body. The undoped stacks' and crystalline oxides' values were calculated beforehand in the DFT code, with the same PAW files. A threshold shift is the vacuum step of a blank, which is the same stack with a layer of HfO₂, less this stack's. In trials with C alone, no chain of bonds joined the silica to the hafnia in 12 of 16 cells. The shift of such a cell is that of two separate faces with the oxide between them, and not of a bonded gate stack. About half of the carbon was free CO₂.", "check_against_measurements": "This method missed its check: for six elements, differences between mean shifts were 0.32 V off, where 0.25 was allowed and predicting no change gives 0.44. That supports a large change's direction, and not its size. The other quantities are unchecked.", "limits": "There is no silicon channel, gate metal or fixed charge, and the layer was put at the interface by hand. The potentials have no explicit long-range electrostatics. PET-MAD's energies favour large dipoles more than r²SCAN's do, so it probably exaggerates differences between layers. The slab's free faces can set its gap. The melt's height is fixed by an assumed volume for each oxide, which the added thickness mostly repeats.", "note": "This is one small glass. Its step scatters from glass to glass by 0.6 to 1.2 V, depending on the layer, so only the mean of many is a prediction. A state's shares are as the DFT code divides it among the atoms, and another division would give other shares.", "zero_of_the_shifts": "The blank only adds HfO₂ to HfO₂, which should shift nothing, yet its vacuum step lies 0.26 ± 0.05 V from that of the stack with no layer, for an unknown cause. So the zero of these shifts is unsure by about that much, and those from the blank were mostly more negative than the measured ones.", "r2SCAN": {"vacuum_step_hafnia_less_silica_eV": -2.554, "slab_gap_eV": 2.511, "highest_filled_state_shares": {"O": 0.94, "Si": 0.06, "Hf": 0.0, "C": 0.0, "La": 0.0}, "lowest_empty_state_shares": {"O": 0.41, "Si": 0.0, "Hf": 0.59, "C": 0.0, "La": 0.0}, "threshold_shift_V": 0.962, "largest_force_left_eV_per_angstrom": 0.117, "dopants": {"C": {"effective_coordination_number": 2.63, "oxygen_bond_angstrom": 1.24, "share_of_its_oxygens_on_Si": 0.12, "share_of_its_oxygens_on_Hf": 0.38}, "La": {"effective_coordination_number": 5.59, "oxygen_bond_angstrom": 2.438, "share_of_its_oxygens_on_Si": 0.15, "share_of_its_oxygens_on_Hf": 0.38}}, "Si_O_Si_bridges": 47, "oxygens_on_one_Si": 3, "O_O_bonds": 0}, "structure_from_the_learned_potentials": {"cell_angstrom": [10.5, 10.5, 30.0], "elements": "O O O Si O O Si O O Si Si Si O O Si Si O Si O Si O Si Si Si O O Si O Si O O O Si Si O O Si O O Si O O Si O O O O O O O O O O Si O Si Si O O Si O O O O O O O O Si O O O O O O O Hf Hf Hf Hf Hf Hf O Hf O Hf O O O O Hf O Hf O O O Hf O O Hf O O O O O O Hf Hf O O O O Hf Hf O O O O O O O O O O Hf O O O O O Hf Hf Hf Hf O Hf O Hf O O O O O Hf O C O La C O O C O O La O O O O O O O C O C C O", "tags": "10010000100000111011110111110010001010000100001011110011000110000111010121122221211111121222112222112211111121212121211121222121221122221212122111111111111111111111111", "positions_angstrom": [[9.268, 1.398, 13.556], [1.394, 6.51, 7.402], [8.62, 4.161, 5.145], [7.894, 8.489, 11.867], [8.257, 10.079, 8.685], [5.277, 7.773, 5.617], [3.845, 8.242, 6.185], [9.301, 0.424, 6.583], [4.461, 8.257, 10.198], [4.896, 7.31, 8.895], [1.675, 0.043, 8.77], [8.517, 4.153, 8.273], [9.757, 8.275, 7.316], [2.667, 0.768, 7.733], [7.548, 0.27, 9.988], [5.866, 6.638, 12.903], [4.408, 3.975, 11.654], [6.628, 7.547, 6.471], [10.49, 5.553, 11.527], [2.225, 0.192, 11.814], [3.797, 2.283, 9.753], [5.461, 4.719, 10.612], [4.367, 3.67, 6.188], [3.519, 7.902, 11.485], [8.821, 0.858, 10.925], [8.606, 5.006, 9.67], [9.483, 6.168, 10.394], [0.694, 0.366, 12.392], [2.022, 5.938, 6.02], [6.277, 7.185, 8.037], [4.762, 5.857, 9.638], [3.202, 4.806, 6.053], [3.911, 0.792, 6.723], [8.727, 9.536, 7.234], [6.367, 1.272, 9.703], [3.847, 7.892, 7.789], [9.498, 0.399, 12.312], [3.892, 2.138, 5.765], [4.679, 3.568, 7.777], [0.535, 7.675, 8.123], [0.061, 2.708, 6.314], [6.938, 7.828, 13.005], [7.195, 4.681, 5.815], [7.486, 8.92, 6.403], [1.434, 8.998, 8.367], [0.747, 5.16, 5.303], [9.048, 9.358, 12.622], [3.81, 9.864, 5.942], [10.478, 7.009, 9.461], [4.393, 7.217, 12.671], [6.306, 5.565, 11.783], [2.897, 1.666, 12.178], [7.202, 4.192, 7.353], [10.064, 4.243, 5.964], [1.976, 3.953, 11.171], [1.592, 5.451, 11.697], [5.148, 2.332, 8.705], [7.341, 6.294, 5.754], [0.371, 0.977, 8.569], [3.293, 2.923, 11.132], [2.184, 0.13, 10.242], [2.702, 7.331, 5.43], [9.688, 4.899, 7.416], [8.979, 2.593, 8.389], [5.714, 4.137, 5.337], [9.555, 7.145, 16.479], [5.802, 6.024, 14.468], [6.105, 3.6, 9.697], [9.943, 1.676, 7.438], [2.379, 6.76, 11.121], [5.21, 1.019, 7.719], [2.91, 9.263, 12.176], [9.945, 0.814, 24.855], [9.951, 4.91, 21.128], [6.06, 1.872, 20.564], [1.196, 3.208, 22.839], [2.948, 4.625, 23.32], [1.196, 1.962, 24.427], [8.202, 7.207, 24.43], [1.276, 5.076, 20.202], [6.448, 4.626, 23.32], [7.794, 2.883, 20.744], [7.475, 0.388, 15.948], [4.668, 0.118, 20.561], [10.416, 5.594, 18.646], [0.856, 6.746, 17.338], [2.365, 5.519, 18.116], [8.207, 8.456, 22.848], [4.868, 5.745, 19.684], [1.198, 5.735, 23.04], [9.949, 9.871, 23.333], [1.199, 8.457, 22.847], [0.856, 1.524, 20.942], [2.991, 4.515, 21.24], [9.952, 8.503, 24.81], [2.947, 8.505, 24.803], [8.197, 1.96, 24.425], [2.945, 3.258, 24.795], [4.39, 0.492, 18.643], [2.784, 1.715, 18.626], [9.946, 3.256, 24.8], [4.696, 0.487, 23.036], [10.144, 9.973, 21.196], [3.407, 1.798, 20.71], [6.373, 9.67, 21.295], [7.19, 7.184, 20.562], [5.26, 7.324, 20.893], [8.68, 5.899, 19.71], [4.699, 5.739, 23.032], [7.099, 3.637, 16.404], [6.445, 3.256, 24.791], [6.418, 4.401, 21.299], [2.945, 9.873, 23.329], [4.216, 5.205, 17.909], [2.952, 6.062, 24.848], [7.879, 6.705, 17.896], [8.199, 0.483, 23.041], [9.517, 1.945, 20.721], [7.624, 9.711, 18.855], [1.398, 3.021, 19.592], [2.947, 0.817, 24.851], [1.931, 6.919, 20.525], [1.195, 0.485, 23.042], [4.694, 3.213, 22.837], [6.447, 9.874, 23.329], [4.775, 8.583, 19.558], [6.449, 6.063, 24.848], [1.307, 8.36, 18.25], [8.203, 3.208, 22.839], [8.2, 5.736, 23.036], [8.28, 9.069, 20.544], [4.658, 3.509, 20.684], [4.696, 1.963, 24.421], [4.7, 7.209, 24.427], [9.948, 6.061, 24.853], [9.949, 4.623, 23.325], [8.003, 4.081, 19.234], [1.199, 7.208, 24.431], [9.726, 7.734, 20.075], [6.45, 8.505, 24.8], [2.92, 9.716, 21.234], [4.698, 8.461, 22.844], [6.445, 0.816, 24.849], [1.186, 8.711, 20.256], [9.287, 2.886, 16.335], [1.478, 5.356, 14.524], [1.923, 5.662, 13.333], [0.709, 1.853, 14.527], [5.131, 5.848, 15.556], [1.597, 6.26, 15.415], [9.737, 10.387, 15.96], [8.338, 7.356, 16.876], [2.547, 1.373, 16.577], [7.626, 8.182, 16.26], [5.822, 9.271, 17.506], [8.5, 7.241, 11.061], [4.171, 3.358, 18.612], [4.133, 10.337, 16.004], [1.432, 0.397, 19.402], [1.007, 4.214, 14.76], [5.079, 6.74, 16.498], [4.566, 4.738, 15.806], [8.598, 0.086, 15.935], [7.058, 9.478, 10.913], [8.2, 3.268, 16.378], [3.071, 0.431, 15.748], [2.38, 0.23, 14.698]]}, "structure_after_r2SCAN": {"cell_angstrom": [10.5, 10.5, 30.0], "elements": "O O O Si O O Si O O Si Si Si O O Si Si O Si O Si O Si Si Si O O Si O Si O O O Si Si O O Si O O Si O O Si O O O O O O O O O O Si O Si Si O O Si O O O O O O O O Si O O O O O O O Hf Hf Hf Hf Hf Hf O Hf O Hf O O O O Hf O Hf O O O Hf O O Hf O O O O O O Hf Hf O O O O Hf Hf O O O O O O O O O O Hf O O O O O Hf Hf Hf Hf O Hf O Hf O O O O O Hf O C O La C O O C O O La O O O O O O O C O C C O", "tags": "10010000100000111011110111110010001010000100001011110011000110000111010121122221211111121222112222112211111121212121211121222121221122221212122111111111111111111111111", "positions_angstrom": [[9.35, 1.383, 13.547], [1.394, 6.51, 7.402], [8.62, 4.161, 5.145], [7.889, 8.46, 11.886], [8.257, 10.079, 8.685], [5.277, 7.773, 5.617], [3.845, 8.242, 6.185], [9.301, 0.424, 6.583], [4.504, 8.24, 10.205], [4.896, 7.31, 8.895], [1.675, 0.043, 8.77], [8.517, 4.153, 8.273], [9.757, 8.275, 7.316], [2.667, 0.768, 7.733], [7.531, 0.238, 9.99], [5.869, 6.573, 12.82], [4.394, 3.956, 11.62], [6.628, 7.547, 6.471], [10.517, 5.507, 11.498], [2.235, 0.135, 11.803], [3.806, 2.237, 9.74], [5.44, 4.696, 10.555], [4.367, 3.67, 6.188], [3.53, 7.849, 11.449], [8.802, 0.815, 10.938], [8.6, 5.008, 9.67], [9.492, 6.154, 10.393], [0.683, 0.268, 12.329], [2.022, 5.938, 6.02], [6.277, 7.185, 8.037], [4.73, 5.835, 9.6], [3.202, 4.806, 6.053], [3.911, 0.792, 6.723], [8.727, 9.536, 7.234], [6.344, 1.228, 9.733], [3.847, 7.892, 7.789], [9.494, 0.355, 12.307], [3.892, 2.138, 5.765], [4.679, 3.568, 7.777], [0.535, 7.675, 8.123], [0.061, 2.708, 6.314], [6.905, 7.784, 12.993], [7.195, 4.681, 5.815], [7.486, 8.92, 6.403], [1.434, 8.998, 8.367], [0.747, 5.16, 5.303], [8.995, 9.349, 12.688], [3.81, 9.864, 5.942], [10.474, 7.01, 9.462], [4.383, 7.138, 12.638], [6.324, 5.545, 11.676], [2.847, 1.657, 12.168], [7.202, 4.192, 7.353], [10.064, 4.243, 5.964], [1.976, 3.91, 11.038], [1.622, 5.405, 11.57], [5.148, 2.332, 8.705], [7.341, 6.294, 5.754], [0.371, 0.977, 8.569], [3.288, 2.89, 11.092], [2.201, 0.12, 10.234], [2.702, 7.331, 5.43], [9.688, 4.899, 7.416], [8.979, 2.593, 8.389], [5.714, 4.137, 5.337], [9.678, 6.749, 16.22], [5.852, 5.824, 14.324], [6.104, 3.567, 9.671], [9.943, 1.676, 7.438], [2.392, 6.732, 11.023], [5.21, 1.019, 7.719], [2.912, 9.197, 12.128], [9.987, 0.27, 24.555], [9.981, 4.409, 20.823], [6.118, 1.334, 20.256], [1.238, 2.663, 22.539], [2.99, 4.08, 23.02], [1.238, 1.418, 24.126], [8.243, 6.662, 24.13], [1.318, 4.565, 19.903], [6.49, 4.081, 23.019], [7.839, 2.368, 20.424], [7.63, 0.09, 15.81], [4.735, -0.381, 20.233], [10.474, 5.091, 18.345], [0.955, 6.327, 17.112], [2.405, 5.008, 17.888], [8.249, 7.912, 22.547], [4.92, 5.27, 19.431], [1.239, 5.191, 22.739], [9.99, 9.326, 23.033], [1.241, 7.912, 22.546], [0.904, 1.02, 20.663], [3.036, 3.986, 20.947], [9.994, 7.959, 24.509], [2.989, 7.96, 24.503], [8.239, 1.415, 24.125], [2.987, 2.713, 24.495], [4.42, 0.007, 18.33], [2.827, 1.23, 18.342], [9.988, 2.711, 24.5], [4.738, -0.058, 22.736], [10.181, 9.455, 20.908], [3.466, 1.28, 20.421], [6.398, 9.093, 20.998], [7.26, 6.675, 20.224], [5.337, 6.891, 20.57], [8.742, 5.382, 19.372], [4.741, 5.195, 22.732], [7.306, 3.5, 16.094], [6.487, 2.712, 24.49], [6.475, 3.866, 20.998], [2.987, 9.329, 23.029], [4.259, 4.737, 17.666], [2.994, 5.518, 24.548], [7.978, 6.207, 17.564], [8.241, -0.062, 22.74], [9.567, 1.443, 20.441], [7.644, 9.239, 18.56], [1.447, 2.516, 19.318], [2.989, 0.272, 24.551], [1.971, 6.405, 20.249], [1.237, -0.06, 22.742], [4.736, 2.668, 22.536], [6.488, 9.329, 23.028], [4.846, 8.108, 19.204], [6.491, 5.518, 24.547], [1.456, 7.912, 18.015], [8.245, 2.663, 22.538], [8.242, 5.191, 22.736], [8.327, 8.553, 20.213], [4.701, 3.0, 20.393], [4.737, 1.418, 24.12], [4.742, 6.664, 24.126], [9.99, 5.516, 24.552], [9.99, 4.078, 23.024], [8.038, 3.567, 18.91], [1.241, 6.663, 24.131], [9.783, 7.243, 19.723], [6.492, 7.96, 24.5], [2.986, 9.194, 20.934], [4.74, 7.917, 22.544], [6.486, 0.272, 24.549], [1.245, 8.205, 20.003], [9.475, 2.692, 16.261], [1.682, 5.252, 14.387], [2.048, 5.55, 13.186], [0.84, 1.795, 14.368], [5.175, 5.553, 15.378], [1.911, 6.142, 15.277], [9.912, 10.167, 15.882], [8.444, 6.92, 16.588], [2.617, 1.042, 16.294], [7.728, 7.759, 15.995], [5.86, 8.84, 17.128], [8.549, 7.215, 11.126], [4.22, 2.875, 18.339], [4.161, 9.992, 15.655], [1.484, -0.09, 19.127], [1.158, 4.142, 14.669], [5.079, 6.392, 16.367], [4.649, 4.41, 15.553], [8.768, -0.148, 15.831], [7.068, 9.423, 10.901], [8.383, 3.106, 16.196], [3.12, 0.121, 15.418], [2.404, 0.008, 14.379]]}, "run_times": ["melt and quench of 2 cells with the learned potential PET-MAD, 64 runs (167 atoms): 2,798 to 6,594 s each on 4 vCPUs (AMD EPYC, Intel Xeon).", "r²SCAN relaxation, 121 runs (167 atoms): 194 to 1,022 s each on 16 vCPUs (AMD EPYC, Intel Xeon).", "HSE06 single point, 4 runs (167 atoms): 457 to 934 s each on 16 vCPUs (AMD EPYC, Intel Xeon)."]}